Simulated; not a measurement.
{"formula": "Rb(H2SeO3)(HSeO3)", "space_group": "P2_12_12_1", "property": "band gap", "method": {"name": "HSE06, without phonons or spin–orbit coupling, but for the values that name the coupling", "program": "dft", "known_error": "In our tests on crystals other than halides to which it gave 4 to 6 eV, HSE06 missed 14 measured band gaps by 0.4 eV on average, nearly always too narrow, and 28 edges of absorption by as much, either way."}, "notes": ["HSE06's band edges were sought on its k-mesh, at points where the ground state's bands lie at or near their edges, and where its own levels pointed to a narrower gap. So a place that symmetry doesn't fix is usually taken from those bands, and is only rough.", "Coordinates of k are in the reciprocal axes of the conventional cell."], "caution": "The crystal's structure or ground state is in some doubt; see the notes after the results.", "structure": {"cell": {"a": 5.941, "b": 6.268, "c": 17.84}, "sites": [["Rb", "4a", 0.016, 0.0224, 0.3341], ["H", "4a", 0.0269, 0.2485, 0.7174], ["H", "4a", 0.1502, 0.0416, 0.1375], ["H", "4a", 0.2275, 0.7041, 0.5158], ["Se", "4a", 0.0215, 0.9171, 0.9945], ["Se", "4a", 0.0378, 0.4476, 0.8557], ["O", "4a", 0.0276, 0.4461, 0.4129], ["O", "4a", 0.055, 0.72, 0.8311], ["O", "4a", 0.1742, 0.3234, 0.7879], ["O", "4a", 0.2053, 0.5654, 0.5444], ["O", "4a", 0.2389, 0.9025, 0.6773], ["O", "4a", 0.2437, 0.0721, 0.9769]], "relaxed_in": "r²SCAN", "starting_structure": "a measured one from the Crystallography Open Database"}, "values": {"band_gap_eV": 5.63, "gap_type": "indirect", "valence_top_at": "zone-boundary point k = (0, 0.5, 0)", "conduction_bottom_at": "Γ", "least_direct_gap_eV": 5.71, "least_direct_gap_at": "near k = (0, 0.44, 0)", "band_gap_with_spin_orbit_eV": 5.63}, "measured": ["Measured: optical gap 4.84 eV (single crystal, 293 K, optical absorption edge)."], "ground_state": {"method": "r²SCAN", "program": "dft", "energy_above_hull_meV_per_atom": 0, "band_gap_eV": 4.62, "magnetic_order": "none"}, "notes_on_the_results": {"notes": ["Spin–orbit coupling doesn't change the gap in r²SCAN on this structure, and so is taken not to change HSE06's.", "The remaining notes are on the crystal's structure and ground state.", "Learned potentials relaxed some other structures of this formula and put them higher, and DFT didn't calculate them, so one may still be lower."]}, "run_times": {"this_property": ["HSE06 single point with band energies (48 atoms, 12 k-points, bands at 7 k-points): 63 s on 32 vCPUs (AMD EPYC).", "r²SCAN+SOC single point with band energies (48 atoms, 18 k-points, with a search for the band edges over many further k-points): 3.9 min on 16 vCPUs (AMD EPYC).", "Together these used 97 vCPU-minutes.", "Of these, the runs added for a study of the band edges with spin–orbit coupling (methods run: r²SCAN+SOC) used 63 vCPU-minutes.", "A calculation may also rest on runs that weren't added for it."]}}